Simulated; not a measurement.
{"formula": "C6H2O2F4", "space_group": "P2_1/c", "property": "band gap", "method": {"name": "HSE06, without phonons or spin–orbit coupling, but for the values that name the coupling", "program": "dft", "known_error": "In our tests on crystals of molecules or rare-gas atoms, HSE06's gap was 2 to 4.6 eV narrower than our G₀W₀'s and 3.8 narrower than one measured band gap, though 0.3 above one edge of absorption."}, "notes": ["HSE06's band edges were sought on its k-mesh, at points where the ground state's bands lie at or near their edges, and where its own levels pointed to a narrower gap. So a place that symmetry doesn't fix is usually taken from those bands, and is only rough.", "Coordinates of k are in the reciprocal axes of the conventional cell."], "values": {"band_gap_eV": 4.27, "gap_type": "indirect", "valence_top_at": "near k = (0, 0.4, 0)", "conduction_bottom_at": "Γ", "least_direct_gap_eV": 4.34, "least_direct_gap_at": "Γ", "band_gap_with_spin_orbit_eV": 4.27}, "structure": {"cell": {"a": 6.48, "b": 4.697, "c": 9.803, "beta": 108.09}, "sites": [["C", "4e", 0.0655, 0.1992, 0.1062], ["C", "4e", 0.1479, 0.695, 0.4814], ["C", "4e", 0.2182, 0.005, 0.0904], ["H", "4e", 0.4658, 0.1795, 0.2306], ["O", "4e", 0.4269, 0, 0.1768], ["F", "4e", 0.1275, 0.1076, 0.7117], ["F", "4e", 0.2887, 0.6141, 0.9607]], "relaxed_in": "r²SCAN+rVV10", "starting_structure": "a measured one from the Crystallography Open Database"}, "ground_state": {"method": "r²SCAN+rVV10", "program": "dft", "energy_above_hull_meV_per_atom": 317, "band_gap_eV": 3.22, "magnetic_order": "none"}, "notes_on_the_results": {"notes": ["Spin–orbit coupling doesn't change the gap in r²SCAN on this structure, and so is taken not to change HSE06's.", "The remaining notes are on the crystal's structure and ground state.", "Its volume ends 8% smaller than in the measured structure from which it began. The calculation leaves out thermal and zero-point expansion."]}, "run_times": {"this_property": ["HSE06 single point with band energies (28 atoms, 18 k-points, bands at 8 k-points): 15 s on 16 vCPUs (AMD EPYC).", "r²SCAN single point (28 atoms, 36 k-points): 17 s on 4 vCPUs (Intel Xeon).", "r²SCAN single point (28 atoms, 140 k-points): 6 s on 16 vCPUs (AMD EPYC).", "r²SCAN single point with band energies, 2 runs (28 atoms, 36 k-points): 5 s (bands at 29 k-points) and 10 s (bands at 97 k-points) on 16 vCPUs (AMD EPYC).", "r²SCAN+SOC single point with band energies (28 atoms, 36 k-points, with a search for the band edges over many further k-points): 11 s on 16 vCPUs (AMD EPYC).", "Together these used 14 vCPU-minutes.", "Of these, the runs added for a study of the band edges with spin–orbit coupling (methods run: r²SCAN, r²SCAN+SOC) used 9.7 vCPU-minutes.", "A calculation may also rest on runs that weren't added for it."]}}